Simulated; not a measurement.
{"formula": "ScAlIrO6", "space_group": "P-31c", "property": "refractive index and optical absorption", "method": {"name": "r²SCAN by independent particles, moved to HSE06's gap, without excitons, local fields, phonons or spin–orbit coupling", "program": "dft", "known_error": "We have no test on magnets, and in our tests on 54 other crystals with direct gaps over 1.2 eV, it missed the refractive index measured below the gap by 3% on average."}, "notes": ["Spin–orbit coupling, which is left out, may change the gap and this spectrum.", "The onsets share the error of HSE06's gap. In our one test on a magnet of a 4d or 5d metal HSE06's gap was about 2 eV wider than the measured one, and in 44 magnetic insulators of 3d metals it missed by 0.7 eV on average.", "The remaining notes are on the crystal's structure and ground state.", "With spin–orbit coupling a gap in r²SCAN is usually too narrow, so it needn't be nearer the real one than the gap without.", "The magnetic orders were compared without spin–orbit coupling, which is strong on Ir, and can change which is lowest.", "r²SCAN can choose the wrong magnetic order, or give one to a crystal that really has none."], "caution": "Some of these results are doubtful; see the notes after them.", "structure": {"cell": {"a": 4.949, "c": 9.062}, "sites": [["Sc", "2b", 0, 0, 0], ["Al", "2c", "1/3", "2/3", 0.25], ["Ir", "2d", "2/3", "1/3", 0.25], ["O", "12i", 0.005, 0.3534, 0.1365]], "relaxed_in": "r²SCAN", "starting_structure": "a calculated one from the Alexandria database"}, "values": {"refractive_index_at_long_wavelengths": 2.76, "electronic_permittivity": 7.6, "refractive_index_at_589_nm": 3.63, "refractive_index_at_589_nm_by_polarisation": {"across c": 3.76, "along c": 3.38}, "birefringence_at_long_wavelengths": 0.199, "birefringence_at_589_nm": 0.726, "abbe_number": null, "onset_of_direct_absorption_at_1_per_μm_eV": 1.79, "onset_above_band_gap_eV": 0.05, "onset_of_direct_absorption_at_10_per_μm_eV": 1.85, "direct_absorption_at_589_nm_per_μm": 30, "efficiency_of_an_ideal_solar_cell_0.5_μm_thick_by_direct_absorption_percent": 26.5}, "ground_state": {"method": "r²SCAN", "program": "dft", "energy_above_hull_meV_per_atom": 56, "magnetic_order": "antiferromagnetic", "kind_of_order_is_decided_in_this_method": false}, "notes_on_the_results": {"notes": ["Every transition is moved up by 1.09 eV, which makes the least direct gap 1.79 eV, as in HSE06. The band gap in HSE06 is 1.74 eV, and without phonons nothing is absorbed between the two.", "The transition across r²SCAN's least direct gap is weak: its Kane energy 2|p|²/m is 0.01 eV, as a mean over polarisations (0.00 across c and 0.04 along c). No transition at that point up to 3.0 eV higher has a mean Kane energy of 1 eV. But absorption is strong just above that gap, so the transition across the least direct gap doesn't describe the edge.", "The polarisations' onsets lie close together: their spread, from where one reaches 1 per μm to where all do, is 0.01 eV.", "Up to 9 eV, the mean ε₂, smoothed by 0.1 eV, has a peak of 11 at 2.4 eV.", "Light of 589 nm lies above the direct gap, so the index there is the real part of a complex one, which we haven't tested and which can change fast with the wavelength. The mean index doesn't rise from 656 nm to 486, where it is 3.80 and 2.08, so it has no Abbe number.", "Sunlight (AM1.5G) offers 21.4 mA/cm² above the band gap of 1.74 eV, of which a film 500 nm thick on a mirror, with no reflection at its front, absorbs 20.0. With only the radiative loss of a perfect absorber with that gap, a film's efficiency would be 26.5%. That is as uncertain as the absorption near the edge.", "The shift exceeds the gap that it corrects, so the strength of the absorption near the edge is uncertain. Where that absorption is strong, the index is uncertain too, even at long wavelengths. In a magnet one shift for all transitions is crude, and those within an ion's own shell, which colour many such crystals, are missing. Its magnetic order, with its orbitals, has less symmetry than the given structure, and so adds to any difference between polarisations. Domains, or warmth, would average that part out. If p, d or f levels of Ir form a band edge, spin–orbit coupling mixes them, which can brighten a weak or forbidden transition, though not one that parity forbids.", "The order of its spins splits polarisations that the given structure makes alike, so the spread of the onsets is unsure, and the birefringence may owe something to that order.", "The remaining notes are on the crystal's structure and ground state.", "The magnetic order is undecided, since the states that were compared may fill their orbitals differently.", "The ground state's band edges weren't searched for again with spin–orbit coupling, so its gap with that may be too wide.", "Without a U, the gap in r²SCAN of a compound with moments on an open d shell can be several times too narrow."]}, "run_times": {"this_property": ["HSE06 single point with band energies (72 atoms, 8 k-points, bands at 9 k-points, spin-polarised): 4.2 min on 32 vCPUs (AMD EPYC).", "r²SCAN single point with independent-particle optics (72 atoms, 64 k-points, 529 bands, k·p interpolation between the k-points, spin-polarised): 6.8 min on 16 vCPUs (AMD EPYC).", "r²SCAN single point with independent-particle optics (72 atoms, 64 k-points, 1 k-point for the optics, 167 empty bands, spin-polarised): 4.2 min on 16 vCPUs (AMD EPYC).", "Together these used 5.2 vCPU-hours."]}}